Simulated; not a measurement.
{"formula": "Pb5Zr3Ti2O15", "space_group": "Cmm2", "property": "lattice thermal conductivity", "of": {"temperature_K": 300}, "method": {"name": "harmonic phonons by finite displacements in r²SCAN", "program": "Our DFT code for the forces and phonopy 4.13 for the interpolation, with our own scripts for the force constants and sums", "known_error": "In our tests of r²SCAN, 11 of 136 crystals with a measured structure had an imaginary mode, and in 7 crystals whose lowest mode was at 20i to 73i cm⁻¹, VASP's lay within 9 cm⁻¹ of it."}, "notes": ["The vibrations are calculated without spin–orbit coupling, which can shift them with such heavy atoms.", "The remaining notes are on the crystal's structure and ground state.", "The gap in r²SCAN is typically 20 to 30% too narrow, by our tests."], "caution": "Some of these results are doubtful; see the notes after them.", "structure": {"cell": {"a": 5.692, "b": 28.484, "c": 4.302}, "sites": [["Pb", "2a", 0, 0, 0], ["Pb", "4e", 0, 0.2032, 0.0131], ["Pb", "4e", 0, 0.3966, 0.0047], ["Zr", "2b", 0, 0.5, 0.5668], ["Zr", "4e", 0, 0.1037, 0.5698], ["Ti", "4e", 0, 0.2977, 0.5634], ["O", "2b", 0, 0.5, 0.1096], ["O", "4c", 0.25, 0.25, 0.6586], ["O", "4e", 0, 0.1043, 0.1116], ["O", "4e", 0, 0.2967, 0.1571], ["O", "8f", 0.2369, 0.3457, 0.6532], ["O", "8f", 0.2477, 0.0516, 0.6505]], "relaxed_in": "r²SCAN", "starting_structure": "a calculated one from the Alexandria database"}, "values": {"conductivity_W_per_m_K": null}, "ground_state": {"method": "r²SCAN", "program": "our DFT code", "energy_above_hull_meV_per_atom": 31, "magnetic_order": "none"}, "notes_on_the_results": {"notes": ["No conductivity was calculated, since the Boltzmann equation needs every phonon to be real.", "There are imaginary modes at 4 of the 6 wavevectors that were calculated. The lowest calculated mode is 47i cm⁻¹ at Γ. It has 57% of its kinetic energy on Pb and 37% on O, and moves the atoms mostly along a. O moves furthest. So the crystal would distort at 0 K, unless zero-point motion prevents it. Heat can make such a structure stable, which harmonic phonons can't show."]}, "run_times": {"this_property": ["Our DFT code, r²SCAN single point (25 atoms, 96 k-points): 3.6 min on 4 vCPUs (AMD EPYC).", "Our DFT code, r²SCAN single point, 191 runs: from 21 s (25 atoms, 96 k-points) to 2.0 min (50 atoms, 48 k-points) on 16 vCPUs, summing to 3.0 h.", "Our DFT code, r²SCAN DFPT permittivity and Born charges with their ground state (25 atoms, 30 k-points, further k-points of its own for the field's response): 48 s on 16 vCPUs (AMD EPYC).", "phonopy, phonon spectrum and thermal properties from given force constants (25 atoms): 7 s on 4 vCPUs (AMD EPYC).", "phonopy, phonon density of states from given force constants (25 atoms): 3 s on 4 vCPUs (AMD EPYC).", "Together these used 49 vCPU-hours."]}}